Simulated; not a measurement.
{"formula": "YZr5O12", "space_group": "P1", "property": "orbital make-up of the electronic states", "method": {"name": "r²SCAN, with Löwdin's projections of the states", "program": "our DFT code", "known_error": "In our tests on 61 crystals, our DFT code and VASP agreed within 0.05 eV on a centre and 1 point on a share nine times in ten, but another choice of orbitals often changes a share by 10 to 60% of itself, and typically moves a centre by 0.1 eV, or by 0.3 for an early metal's d and 0.7 for a metal's p."}, "notes": ["Our DFT code projects the states on free atoms' orbitals, made orthogonal by Löwdin's method, and our own script averages over energy, so counts and shares are approximate.", "A shell's centre is the mean energy of the middle 80% of its filled states, over all its element's atoms, and its marks are the means around their 10% and 90% points. Its count includes its share of the bonds, so a formally empty shell has one too.", "What a shell has below the lowest energy that is counted, as in the 2s bands of N, O and F, is left out, so its count can be short.", "Energies are from the valence-band top, and states are counted down to −12 eV. A shell may have gaps between its marks, so its centre is a mean and needn't be a level. Weight in a distant band can pull a mark far out, and the centre too.", "The shares of the highest filled and the lowest empty state are means over any states that are degenerate with them. Those within 0.3 eV can differ, since a flatter band nearby can outweigh that state.", "The rest of the states lies in shells that aren't named, such as most elements' outer s, or in no orbital, as between the atoms. Most metals' empty p shells aren't projected on, so their neighbours' counts and shares take in part of that weight.", "The d shell of Y is wide enough to take in part of the neighbours' states, so its weight in the filled states can be too high.", "The remaining notes are on the crystal's structure and ground state.", "Where the moments lie on non-metals, the gap in r²SCAN can be far narrower than a hybrid functional's.", "r²SCAN can choose the wrong magnetic order, or give one to a crystal that really has none."], "structure": {"cell": {"a": 5.208, "b": 6.372, "c": 7.371, "alpha": 107.68, "beta": 90.59, "gamma": 113.01}, "sites": [["Y", "1a", 0, 0, 0], ["Zr", "1a", 0.0631, 0.0391, 0.5143], ["Zr", "1a", 0.346, 0.7063, 0.1787], ["Zr", "1a", 0.3553, 0.6761, 0.6393], ["Zr", "1a", 0.6889, 0.318, 0.839], ["Zr", "1a", 0.6961, 0.3375, 0.3588], ["O", "1a", 0.0029, 0.6427, 0.9738], ["O", "1a", 0.0753, 0.6946, 0.4027], ["O", "1a", 0.2668, 0.974, 0.7522], ["O", "1a", 0.2939, 0.0556, 0.2571], ["O", "1a", 0.3798, 0.399, 0.0015], ["O", "1a", 0.453, 0.3384, 0.6125], ["O", "1a", 0.5006, 0.5799, 0.3836], ["O", "1a", 0.532, 0.7352, 0.9198], ["O", "1a", 0.7491, 0.9858, 0.3006], ["O", "1a", 0.7742, 0.0038, 0.7105], ["O", "1a", 0.804, 0.2677, 0.0912], ["O", "1a", 0.9709, 0.3797, 0.5941]], "relaxed_in": "r²SCAN", "starting_structure": "a calculated one from the Alexandria database"}, "values": {"filled_shells": {"Y 4d": {"electrons_per_atom": 1.1, "centre_eV": -2.71, "lower_mark_eV": -4.3, "upper_mark_eV": -0.9}, "Zr 4d": {"electrons_per_atom": 1.7, "centre_eV": -3.28, "lower_mark_eV": -4.5, "upper_mark_eV": -1.3}, "O 2p": {"electrons_per_atom": 4.9, "centre_eV": -2.25, "lower_mark_eV": -4.2, "upper_mark_eV": -0.6}}, "shares_within_0.3_eV_of_the_valence_band_top_percent": {"O 2p": 94, "Zr 4d": 3, "Y 4d": 1, "the rest": 2}, "shares_within_0.3_eV_of_the_conduction_band_bottom_percent": {"O 2p": 90, "Zr 4d": 4, "Y 4d": 3, "the rest": 3}, "shares_of_the_highest_filled_state_percent": {"O 2p": 96, "Zr 4d": 2, "the rest": 2}, "shares_of_the_lowest_empty_state_percent": {"O 2p": 88, "Zr 4d": 5, "Y 4d": 4, "the rest": 3}, "other_spins_edge_below_the_valence_band_top_eV": 0.07, "other_spins_edge_above_the_conduction_band_bottom_eV": 3.35, "top_and_bottom_have_opposite_spins": false}, "ground_state": {"method": "r²SCAN", "program": "our DFT code", "energy_above_hull_meV_per_atom": 87, "magnetic_order": "ferromagnetic"}, "notes_on_the_results": {"notes": ["The remaining notes are on the crystal's structure and ground state.", "The crystal's relaxation began in space group C2 with 18 atoms in the primitive cell, and didn't keep that symmetry."]}, "run_times": {"this_property": ["Our DFT code, r²SCAN single point with density of states (72 atoms, 60 k-points, 252-point k-mesh for the density of states, spin-polarised): 44 min on 16 vCPUs (AMD EPYC)."]}}